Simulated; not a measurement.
{"material": "amorphous SiO₂/largely crystalline HfO₂ with an oxide layer of 75% Sc and 25% Ti", "family": "dipole layers between amorphous silica and largely crystalline hafnia", "design": {"dopant": "Ti", "codopant": "Sc", "share": 75}, "added_cations_1e14_per_cm2": {"Sc": 5.44, "Ti": 1.81}, "method": "Learned potentials made this structure. NEP89 quenched the two films, and PET-MAD relaxed them, and then, with every mass set to 25 u, melted the middle of the stack at 5000 K, held it at 3200 K for 4.5 ps, cooled it to 1400 K in 9 ps and then to 100 K, and relaxed it. r²SCAN at 500 eV (PAW, Γ point, dipole correction) then relaxed it for up to 12 steps, towards 0.12 eV/Å. Atoms tagged 0 stayed where the potentials put them, and those tagged 2 moved as one body. The undoped stacks' and crystalline oxides' values were calculated beforehand in the DFT code, with the same PAW files. A threshold shift is the vacuum step of a blank, which is the same stack with a layer of HfO₂, less this stack's.", "check_against_measurements": "This method missed its check: for six elements, differences between mean shifts were 0.32 V off, where 0.25 was allowed and predicting no change gives 0.44. That supports a large change's direction, and not its size. The other quantities are unchecked. Measured with Sc alone, in other stacks: −0.05 V for a whole film of its oxide, with fixed charge taken out (Adachi et al., ECS Transactions 11(4), 157, 2007). Measured with Ti alone, in other stacks: about +0.25 V for 1 nm of its oxide (Maeng et al., Applied Physics Letters 96, 082905, 2010).", "limits": "There is no silicon channel, gate metal or fixed charge, and the layer was put at the interface by hand. The potentials have no explicit long-range electrostatics. PET-MAD's energies favour large dipoles more than r²SCAN's do, so it probably exaggerates differences between layers. The slab's free faces can set its gap. The melt's height is fixed by an assumed volume for each oxide, which the added thickness mostly repeats.", "note": "This is one small glass. Its step scatters from glass to glass by 0.6 to 1.2 V, depending on the layer, so only the mean of many is a prediction. A state's shares are as the DFT code divides it among the atoms, and another division would give other shares.", "zero_of_the_shifts": "The blank only adds HfO₂ to HfO₂, which should shift nothing, yet its vacuum step lies 0.26 ± 0.05 V from that of the stack with no layer, for an unknown cause. So the zero of these shifts is unsure by about that much, and those from the blank were mostly more negative than the measured ones. This layer's mean shift is negative from the blank and positive from the stack with no layer, so the calculation doesn't show which way it moves a threshold.", "threshold_shift_of_all_cells_V": {"mean": -0.134, "standard_error": 0.06, "cells": 128, "mean_from_the_stack_with_no_layer": 0.131}, "r2SCAN": {"vacuum_step_hafnia_less_silica_eV": -1.101, "slab_gap_eV": 3.684, "highest_filled_state_shares": {"Si": 0.0, "O": 0.94, "Hf": 0.03, "Sc": 0.02, "Ti": 0.01}, "lowest_empty_state_shares": {"Si": 0.01, "O": 0.21, "Hf": 0.01, "Sc": 0.07, "Ti": 0.7}, "threshold_shift_V": -0.14, "largest_force_left_eV_per_angstrom": 0.105, "dopants": {"Sc": {"effective_coordination_number": 5.02, "oxygen_bond_angstrom": 2.076, "share_of_its_oxygens_on_Si": 0.28, "share_of_its_oxygens_on_Hf": 0.72}, "Ti": {"effective_coordination_number": 4.31, "oxygen_bond_angstrom": 1.859, "share_of_its_oxygens_on_Si": 0.5, "share_of_its_oxygens_on_Hf": 0.4}}, "Si_O_Si_bridges": 43, "oxygens_on_one_Si": 10, "O_O_bonds": 0}, "structure_from_the_learned_potentials": {"cell_angstrom": [10.5, 10.5, 29.0], "elements": "Si Si O O O O Si Si O Si Si Si O O Si O O O O O Si Si Si O Si Si O O Si Si O Si O O O O O Si Si O O O O O O O O O O O Si O Si O O O Si O O O Si O O O O O O O O Si Si O O O O O Hf Hf Hf O O O Hf O O O O O Hf O Hf O Hf O O O O Hf O O Hf O Hf Hf Hf O O Hf Hf O Hf O O O O O Hf O O O O O Hf Hf Hf O Hf O Hf O O O O O O Hf O O O O O Hf O Hf O Sc O O O Sc Sc O Sc Ti O Ti Sc O O O O Sc O O O", "tags": "111011101000100000101010100111110001000011100110010010100101111001100101112111111212122221212121122212221112112222121112212121122211112222221121111111111111111111111", "positions_angstrom": [[2.252, 2.114, 12.052], [8.103, 1.101, 9.319], [2.024, 5.737, 9.717], [2.651, 1.291, 7.332], [3.554, 9.94, 13.747], [10.402, 9.33, 11.661], [3.897, 10.117, 12.181], [8.625, 1.405, 6.223], [7.496, 8.649, 12.842], [2.862, 2.906, 7.263], [1.826, 6.92, 8.616], [10.411, 3.842, 6.173], [2.966, 9.162, 11.244], [6.499, 3.457, 7.496], [7.624, 4.631, 7.54], [4.256, 3.054, 6.341], [7.015, 5.874, 6.716], [8.949, 10.359, 5.8], [5.408, 9.616, 11.811], [7.37, 8.236, 5.675], [0.193, 0.285, 10.996], [3.783, 0.12, 7.37], [2.896, 4.41, 10.119], [3.461, 9.398, 6.339], [6.339, 8.287, 11.73], [7.291, 8.768, 8.881], [8.755, 1.414, 7.866], [10.219, 5.666, 15.714], [1.035, 5.483, 14.742], [7.797, 3.979, 10.439], [9.133, 0.585, 14.535], [5.37, 5.252, 12.103], [2.096, 7.242, 5.47], [6.136, 8.044, 7.991], [7.091, 1.838, 5.737], [4.188, 2.606, 15.586], [9.135, 4.276, 7.086], [0.604, 6.722, 5.957], [6.324, 7.329, 6.527], [3.176, 3.6, 8.721], [1.7, 1.833, 15.879], [0.84, 1.291, 12.099], [7.46, 2.444, 9.967], [7.843, 4.937, 9.104], [9.776, 2.42, 5.591], [7.262, 8.128, 10.372], [1.541, 8.343, 9.264], [1.421, 3.504, 6.756], [3.222, 7.095, 7.792], [0.54, 4.968, 13.265], [3.409, 7.758, 6.314], [8.639, 8.682, 7.922], [9.515, 4.912, 12.628], [4.869, 7.239, 5.805], [3.54, 1.143, 11.705], [10.0, 7.893, 5.692], [8.78, 8.806, 6.273], [1.354, 0.259, 9.846], [7.026, 10.352, 9.129], [8.553, 4.489, 13.858], [2.634, 2.887, 15.091], [9.198, 3.994, 11.308], [2.078, 3.325, 11.0], [5.224, 0.85, 7.145], [3.758, 9.966, 8.831], [2.535, 2.702, 13.503], [4.148, 4.888, 11.046], [0.204, 5.249, 5.336], [0.657, 6.54, 7.574], [2.456, 9.576, 9.764], [5.748, 2.313, 6.624], [9.292, 0.714, 10.339], [0.743, 4.235, 18.136], [8.595, 0.986, 17.666], [7.835, 2.521, 23.658], [6.665, 4.54, 11.428], [7.416, 6.005, 18.194], [4.662, 4.28, 19.502], [4.979, 7.857, 19.573], [5.912, 0.9, 17.932], [6.282, 10.047, 15.879], [2.585, 6.026, 23.652], [10.019, 7.706, 19.494], [10.276, 2.524, 23.601], [1.151, 7.683, 17.907], [7.837, 6.02, 23.653], [2.578, 9.525, 23.656], [10.23, 7.777, 21.644], [8.981, 7.773, 23.231], [0.906, 6.031, 19.988], [6.394, 9.521, 22.131], [3.305, 0.901, 17.943], [8.982, 0.77, 23.233], [0.778, 2.48, 20.033], [7.508, 4.268, 21.842], [3.559, 2.536, 19.861], [8.811, 9.43, 19.316], [3.728, 0.772, 23.231], [4.98, 0.771, 21.646], [7.51, 0.769, 21.845], [10.21, 1.054, 16.079], [4.981, 7.77, 21.644], [3.728, 7.774, 23.228], [3.731, 4.273, 23.233], [9.861, 0.734, 19.551], [6.108, 9.642, 19.96], [3.248, 4.231, 18.006], [1.145, 6.026, 22.125], [7.282, 9.703, 17.806], [8.813, 5.988, 19.881], [6.395, 6.02, 22.13], [7.509, 7.772, 21.843], [4.98, 4.272, 21.648], [10.232, 0.772, 21.645], [0.838, 9.5, 19.906], [10.277, 6.025, 23.598], [1.976, 5.8, 18.303], [9.103, 7.116, 17.776], [2.16, 4.457, 15.35], [2.258, 7.776, 21.837], [2.26, 0.776, 21.84], [3.601, 9.342, 19.362], [6.394, 2.518, 22.131], [7.298, 2.604, 18.157], [1.142, 9.526, 22.126], [0.871, 9.591, 16.085], [4.651, 0.816, 19.564], [10.273, 9.526, 23.6], [1.145, 2.524, 22.128], [2.583, 2.525, 23.657], [6.082, 2.542, 19.916], [5.928, 4.281, 17.947], [8.73, 2.465, 19.719], [6.108, 6.004, 19.953], [5.019, 9.521, 23.599], [8.982, 4.27, 23.228], [5.025, 2.521, 23.605], [5.027, 6.025, 23.604], [7.83, 9.522, 23.664], [2.259, 4.274, 21.842], [6.324, 7.846, 18.032], [9.862, 4.2, 19.583], [10.231, 4.27, 21.643], [2.032, 9.698, 18.018], [5.572, 6.905, 12.014], [2.364, 8.874, 14.937], [8.542, 4.257, 17.941], [9.634, 8.227, 14.214], [8.642, 9.141, 16.455], [10.157, 7.765, 16.172], [2.065, 2.563, 18.405], [9.292, 6.425, 12.046], [7.887, 9.661, 14.704], [8.652, 4.292, 15.693], [3.451, 9.274, 16.509], [9.307, 8.142, 12.512], [5.692, 4.255, 15.56], [7.151, 3.006, 16.01], [3.63, 6.301, 19.354], [5.228, 4.813, 13.647], [1.67, 6.992, 14.873], [4.583, 0.533, 16.245], [9.826, 2.966, 15.937], [0.689, 0.811, 18.048], [7.21, 5.622, 16.134]]}, "structure_after_r2SCAN": {"cell_angstrom": [10.5, 10.5, 29.0], "elements": "Si Si O O O O Si Si O Si Si Si O O Si O O O O O Si Si Si O Si Si O O Si Si O Si O O O O O Si Si O O O O O O O O O O O Si O Si O O O Si O O O Si O O O O O O O O Si Si O O O O O Hf Hf Hf O O O Hf O O O O O Hf O Hf O Hf O O O O Hf O O Hf O Hf Hf Hf O O Hf Hf O Hf O O O O O Hf O O O O O Hf Hf Hf O Hf O Hf O O O O O O Hf O O O O O Hf O Hf O Sc O O O Sc Sc O Sc Ti O Ti Sc O O O O Sc O O O", "tags": "111011101000100000101010100111110001000011100110010010100101111001100101112111111212122221212121122212221112112222121112212121122211112222221121111111111111111111111", "positions_angstrom": [[2.215, 2.122, 11.951], [8.078, 1.117, 9.31], [1.978, 5.735, 9.707], [2.651, 1.291, 7.332], [3.673, 10.113, 13.709], [10.338, 9.302, 11.507], [3.912, 10.211, 12.108], [8.625, 1.405, 6.223], [7.389, 8.551, 12.785], [2.862, 2.906, 7.263], [1.826, 6.92, 8.616], [10.411, 3.842, 6.173], [2.897, 9.236, 11.276], [6.499, 3.457, 7.496], [7.624, 4.631, 7.54], [4.256, 3.054, 6.341], [7.015, 5.874, 6.716], [8.949, 10.359, 5.8], [5.378, 9.632, 11.673], [7.37, 8.236, 5.675], [0.165, 0.28, 10.935], [3.783, 0.12, 7.37], [2.82, 4.396, 10.091], [3.461, 9.398, 6.339], [6.264, 8.27, 11.644], [7.291, 8.768, 8.881], [8.755, 1.414, 7.866], [10.225, 5.701, 15.549], [1.019, 5.513, 14.559], [7.74, 3.955, 10.408], [9.085, 0.634, 14.229], [5.295, 5.259, 12.013], [2.096, 7.242, 5.47], [6.136, 8.044, 7.991], [7.091, 1.838, 5.737], [4.135, 2.607, 15.434], [9.135, 4.276, 7.086], [0.604, 6.722, 5.957], [6.324, 7.329, 6.527], [3.176, 3.6, 8.721], [1.616, 1.907, 15.698], [0.859, 1.218, 12.071], [7.365, 2.436, 9.926], [7.843, 4.937, 9.104], [9.776, 2.42, 5.591], [7.297, 8.108, 10.356], [1.554, 8.342, 9.269], [1.421, 3.504, 6.756], [3.222, 7.095, 7.792], [0.533, 4.945, 13.105], [3.409, 7.758, 6.314], [8.639, 8.682, 7.922], [9.515, 4.906, 12.474], [4.869, 7.239, 5.805], [3.542, 1.209, 11.581], [10.0, 7.893, 5.692], [8.78, 8.806, 6.273], [1.32, 0.268, 9.774], [7.026, 10.352, 9.129], [8.512, 4.584, 13.69], [2.599, 2.936, 14.946], [9.159, 3.917, 11.227], [1.943, 3.305, 10.899], [5.224, 0.85, 7.145], [3.758, 9.966, 8.831], [2.525, 2.767, 13.361], [4.071, 4.833, 11.01], [0.204, 5.249, 5.336], [0.657, 6.54, 7.574], [2.438, 9.596, 9.755], [5.748, 2.313, 6.624], [9.273, 0.797, 10.34], [0.623, 4.226, 17.861], [8.49, 1.036, 17.429], [7.675, 2.54, 23.372], [6.609, 4.554, 11.374], [7.302, 6.049, 17.94], [4.524, 4.296, 19.218], [4.848, 7.876, 19.284], [5.825, 0.899, 17.659], [6.237, 10.037, 15.629], [2.425, 6.044, 23.366], [9.898, 7.737, 19.219], [10.117, 2.543, 23.315], [1.027, 7.717, 17.626], [7.677, 6.038, 23.367], [2.419, 9.544, 23.37], [10.071, 7.795, 21.358], [8.822, 7.792, 22.945], [0.782, 6.04, 19.684], [6.235, 9.54, 21.845], [3.204, 0.888, 17.647], [8.823, 0.789, 22.947], [0.64, 2.483, 19.745], [7.348, 4.286, 21.555], [3.427, 2.535, 19.57], [8.691, 9.459, 19.066], [3.569, 0.791, 22.945], [4.821, 0.79, 21.36], [7.35, 0.787, 21.559], [10.117, 1.044, 15.821], [4.822, 7.789, 21.358], [3.569, 7.792, 22.942], [3.571, 4.292, 22.947], [9.739, 0.771, 19.274], [5.979, 9.656, 19.68], [3.118, 4.234, 17.743], [0.986, 6.044, 21.839], [7.194, 9.723, 17.549], [8.685, 6.024, 19.602], [6.235, 6.038, 21.844], [7.349, 7.791, 21.557], [4.821, 4.29, 21.362], [10.072, 0.791, 21.359], [0.716, 9.51, 19.632], [10.118, 6.044, 23.312], [1.834, 5.802, 17.978], [8.96, 7.194, 17.496], [2.153, 4.517, 15.198], [2.099, 7.795, 21.551], [2.1, 0.794, 21.554], [3.476, 9.364, 19.114], [6.234, 2.537, 21.845], [7.186, 2.618, 17.905], [0.983, 9.544, 21.84], [0.859, 9.63, 15.77], [4.533, 0.825, 19.27], [10.113, 9.544, 23.314], [0.986, 2.543, 21.842], [2.424, 2.544, 23.371], [5.941, 2.572, 19.633], [5.804, 4.308, 17.671], [8.594, 2.502, 19.47], [5.962, 6.023, 19.675], [4.86, 9.54, 23.312], [8.822, 4.288, 22.942], [4.866, 2.54, 23.319], [4.868, 6.044, 23.318], [7.67, 9.54, 23.378], [2.1, 4.293, 21.555], [6.218, 7.876, 17.756], [9.747, 4.224, 19.305], [10.072, 4.289, 21.357], [1.934, 9.701, 17.762], [5.44, 6.916, 11.854], [2.357, 8.883, 14.689], [8.431, 4.288, 17.686], [9.584, 8.205, 13.981], [8.683, 9.306, 16.219], [10.103, 7.818, 15.928], [1.948, 2.552, 18.111], [9.321, 6.392, 11.82], [7.849, 9.712, 14.475], [8.594, 4.31, 15.507], [3.398, 9.215, 16.29], [9.209, 8.102, 12.295], [5.617, 4.281, 15.423], [7.09, 3.028, 15.777], [3.502, 6.349, 18.988], [5.124, 4.877, 13.554], [1.656, 7.019, 14.62], [4.494, 0.49, 15.934], [9.745, 2.966, 15.705], [0.579, 0.793, 17.778], [7.133, 5.652, 15.902]]}, "run_times": ["melt and quench of 2 cells with the learned potential PET-MAD, 64 runs (165 atoms): 2,443 to 5,454 s each on 4 vCPUs (AMD EPYC, Intel Xeon).", "r²SCAN relaxation, 128 runs (165 atoms): 82 to 1,142 s each on 16 vCPUs (AMD EPYC, Intel Xeon).", "HSE06 single point, 4 runs (165 atoms): 401 to 666 s each on 16 vCPUs (AMD EPYC)."]}